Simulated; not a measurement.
{"material": "amorphous Si₈₉Ca₁₁ oxide", "nominal_atomic_percent": {"Ca": 3.81, "O": 65.4, "Si": 30.8}, "how_its_cells_were_made": "The learned potential PET-MAD-S 1.6 cooled 6 melts of about 101 atoms (starting temperature 4100 to 4500 K) at 91 to 98 K/ps, with its pressure corrected to DFT's, to 45% of their starting temperature, and then to 300 K in a few ps. VASP, in r²SCAN+rVV10 without spin, then relaxed each glass's atoms and volume at 0 K. Springs kept the hot anions from pairing. So fast a quench leaves more disorder than a real glass has, and the composition may really crystallise or unmix.", "cell": "Number 5 of 6. One cell's values scatter about the glass's.", "atoms_in_the_cell": {"Ca": 4, "O": 66, "Si": 31}, "structure": {"method": "A learned potential's quench, last relaxed in r²SCAN+rVV10 by our DFT code.", "cubic_cell_side_angstrom": 11.319, "positions_angstrom": {"Ca": [[2.69, 8.23, 4.38], [5.28, 7.84, 6.65], [7.39, 1.31, 1.58], [0.67, 5.95, 2.6]], "O": [[8.91, 6.96, 3.96], [0.98, 1.16, 2.27], [9.75, 5.07, 2.55], [2.12, 10.33, 1.53], [8.4, 0.72, 7.26], [9.28, 2.54, 1.86], [4.94, 5.23, 8.31], [8.34, 6.12, 6.41], [1.24, 1.34, 9.06], [4.6, 3.99, 4.02], [5.33, 3.0, 6.85], [4.23, 1.09, 4.39], [9.32, 0.26, 9.74], [1.94, 10.56, 4.15], [3.75, 1.56, 8.38], [5.29, 0.33, 6.66], [11.09, 10.21, 2.79], [1.91, 2.52, 0.07], [0.56, 3.7, 1.96], [9.5, 2.63, 8.71], [2.77, 10.6, 9.42], [1.03, 1.41, 4.99], [8.64, 10.91, 1.94], [3.0, 8.57, 11.21], [1.1, 6.38, 8.81], [8.03, 6.55, 1.38], [10.12, 8.01, 6.03], [0.75, 8.71, 7.69], [5.75, 1.04, 0.01], [5.62, 5.48, 5.82], [8.43, 3.54, 6.62], [7.95, 2.29, 10.74], [5.7, 3.52, 10.12], [4.88, 6.75, 3.76], [7.5, 4.85, 8.61], [3.25, 4.52, 6.4], [4.02, 8.87, 2.46], [2.25, 11.32, 6.91], [6.48, 10.86, 4.52], [5.84, 2.25, 2.67], [0.78, 3.89, 9.32], [6.62, 8.67, 3.11], [1.83, 5.89, 4.43], [4.32, 9.64, 5.3], [3.08, 2.66, 2.49], [3.17, 8.16, 8.68], [7.33, 10.15, 8.86], [5.1, 9.46, 9.92], [10.03, 5.24, 8.2], [5.53, 7.21, 1.23], [0.76, 4.88, 6.73], [10.65, 3.29, 4.13], [7.37, 8.39, 5.56], [10.47, 1.99, 6.42], [2.44, 7.0, 6.57], [6.38, 1.51, 8.73], [9.7, 9.82, 7.86], [6.41, 7.75, 8.39], [10.75, 2.17, 10.85], [9.89, 0.8, 4.1], [1.77, 7.78, 2.2], [7.03, 5.22, 3.46], [7.3, 8.33, 10.85], [8.91, 9.76, 4.21], [6.35, 5.9, 10.64], [0.06, 10.36, 5.86]], "Si": [[6.33, 2.02, 10.29], [9.1, 2.18, 7.22], [1.19, 10.94, 2.68], [4.48, 2.42, 3.36], [6.12, 4.9, 9.43], [4.98, 11.14, 5.15], [5.56, 5.26, 4.18], [10.8, 1.87, 4.86], [3.54, 9.25, 9.84], [5.31, 7.9, 2.64], [4.78, 4.5, 6.87], [8.65, 10.91, 8.43], [8.71, 7.4, 5.52], [2.5, 0.54, 8.44], [2.7, 8.83, 1.44], [5.2, 1.58, 7.65], [9.35, 1.84, 10.11], [1.7, 2.5, 1.69], [7.33, 9.52, 4.3], [6.57, 8.87, 9.48], [1.38, 11.26, 5.55], [10.78, 9.24, 6.86], [8.37, 5.92, 2.83], [6.87, 7.01, 0.34], [2.03, 5.48, 5.94], [1.83, 7.57, 8.0], [9.6, 10.81, 3.14], [8.6, 4.93, 7.47], [0.31, 5.03, 8.29], [10.28, 3.48, 2.55], [0.86, 2.49, 10.14]]}}, "density": {"method": "The volume that VASP's r²SCAN+rVV10 gave after the learned potential's quench.", "known_error": "It was 4% from the measured density (root mean square) in 45 oxide glasses and dense films.", "g_per_cm3": 2.39}, "thermal_conductivity": {"method": "Calculated by the harmonic theory of Allen and Feldman, in r²SCAN+rVV10 without spin, by our plane-wave PAW DFT code. That relaxed the cell's atoms again at its volume, to 0.003 eV/Å, and found its force constants by perturbation theory, at 500 eV and Γ. They were interpolated to 4×4×4 wavevectors, with the long-ranged forces of the Born charges. A mode's diffusivity sums its couplings to the others by the heat flux, and we gave that sum's delta function a Gaussian's standard deviation of 1.4 meV, which is four spacings of the lower half of the modes. The modes have Bose–Einstein statistics, and the structure is frozen at every temperature. Anharmonicity, the long free paths of sound waves, any electrons' heat and a film's interfaces are left out.", "known_error": "It usually reads low, and it failed its check on films. For about 55 bulk oxide glasses at room temperature, it gave a median 0.8 of the measured value, and 0.65 to 1.1 for eight in ten. About a quarter of those were measured as diffusivities, which we multiplied by our own heat capacities. For 19 oxide and nitride films the median was 0.8 too, but that range was 0.5 to 1.6, and it predicted the changes between one laboratory's films no better than assuming none. In–Zn and In–Ga–Zn oxides read 0.45 to 0.75, and no oxide of Hf or Zr could be checked. Other temperatures are nearly unchecked, and the cold values can be much lower still, as Si₃N₄'s was at 100 K.", "at_300_k_w_per_m_k": 0.942, "along_x_y_and_z_at_300_k_w_per_m_k": [0.874, 0.997, 0.954], "by_temperature_w_per_m_k": {"100 K": 0.467, "150 K": 0.653, "200 K": 0.782, "250 K": 0.873, "300 K": 0.942, "400 K": 1.04, "500 K": 1.09, "600 K": 1.13}}, "dielectric_response": {"method": "Perturbation theory in r²SCAN+rVV10 by our DFT code, on a shifted 2×2×2 mesh, with the ions' part from the harmonic modes at Γ. One soft mode can dominate that part in a cell.", "known_error": "These weren't themselves checked against measurements. In 356 oxide cells both constants were a median 2% above those of a method in VASP, whose static constant erred by about 25% against measured oxides. That one was 1.6 to 1.8 times too high for five of nine films with much La or Zr, and only 0.4 to 0.6 of the four highest measured constants, those of Nb₂O₅, SrTa₂O₆, LaLuO₃ and a bismuth borate.", "electronic_dielectric_constant": 2.29, "static_dielectric_constant": 4.92, "mean_born_charges_e": {"Ca": 2.3, "O": -1.66, "Si": 3.23}}, "run_times": ["r²SCAN+rVV10 relaxation, perturbation theory with a field and Allen–Feldman sums in our DFT code (101 atoms): 476 s on 16 vCPUs (AMD EPYC)."]}